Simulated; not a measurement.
{"formula": "SrAg2GeSe4", "space_group": "I222", "property": "orbital make-up of the electronic states", "method": {"name": "r²SCAN+rVV10, with Löwdin's projections of the states", "program": "our DFT code", "known_error": "In our tests on 61 crystals, our DFT code and VASP agreed within 0.05 eV on a centre and 1 point on a share nine times in ten, but another choice of orbitals often changes a share by 10 to 60% of itself, and typically moves a centre by 0.1 eV, or by 0.3 for an early metal's d and 0.7 for a metal's p."}, "notes": ["Our DFT code projects the states on free atoms' orbitals, made orthogonal by Löwdin's method, and our own script averages over energy, so counts and shares are approximate.", "A shell's centre is the mean energy of the middle 80% of its filled states, over all its element's atoms, and its marks are the means around their 10% and 90% points. Its count includes its share of the bonds, so a formally empty shell has one too.", "Energies are from the valence-band top, and states are counted down to −12 eV, or −17 for Ge 4s, Ge 4p and Se 4p. A shell may have gaps between its marks, so its centre is a mean and needn't be a level. Weight in a distant band can pull a mark far out, and the centre too.", "The shares of the highest filled and the lowest empty state are means over any states that are degenerate with them. Those within 0.3 eV can differ, since a flatter band nearby can outweigh that state.", "The rest of the states lies in shells that aren't named, such as most elements' outer s, or in no orbital, as between the atoms. Most metals' empty p shells aren't projected on, so their neighbours' counts and shares take in part of that weight.", "The empty d shell of Sr is projected on for the shares, and not for the counts.", "The d shell of Sr is wide enough to take in part of the neighbours' states, so its weight in the filled states can be too high.", "These states are calculated without spin–orbit coupling, which would split Se 4p.", "The remaining notes are on the crystal's structure and ground state.", "r²SCAN+rVV10 puts Cu's and Ag's filled d levels too high, so such a compound's gap is typically 0.6 to 1.1 eV too narrow, and can close."], "values": {"filled_shells": {"Ag 4d": {"electrons_per_atom": 9.8, "centre_eV": -4.65, "lower_mark_eV": -5.7, "upper_mark_eV": -3.1}, "Ge 4s": {"electrons_per_atom": 1.3, "centre_eV": -11.03, "lower_mark_eV": -15.3, "upper_mark_eV": -8.0}, "Ge 4p": {"electrons_per_atom": 2.3, "centre_eV": null, "lower_mark_eV": null, "upper_mark_eV": -3.5}, "Se 4p": {"electrons_per_atom": 4.8, "centre_eV": -3.84, "lower_mark_eV": -6.4, "upper_mark_eV": -1.9}}, "shares_within_0.3_eV_of_the_valence_band_top_percent": {"Se 4p": 70, "Ag 4d": 24, "Ge 4p": 1, "the rest": 4}, "shares_within_0.3_eV_of_the_conduction_band_bottom_percent": {"Se 4p": 36, "Ge 4s": 25, "Sr 4d": 14, "Ag 4d": 4, "the rest": 20}, "shares_of_the_highest_filled_state_percent": {"Se 4p": 74, "Ag 4d": 25, "the rest": 2}, "shares_of_the_lowest_empty_state_percent": {"Se 4p": 36, "Ge 4s": 31, "Sr 4d": 21, "Ag 4d": 4, "the rest": 9}}, "structure": {"cell": {"a": 7.098, "b": 7.181, "c": 7.883}, "sites": [["Ag", "4i", 0, 0, 0.3111], ["Sr", "2b", 0.5, 0, 0], ["Ge", "2d", 0, 0.5, 0], ["Se", "8k", 0.1927, 0.3061, 0.1685]], "relaxed_in": "r²SCAN+rVV10", "starting_structure": "a calculated one, made by putting other elements into a structure from the Materials Project or the Crystallography Open Database and relaxing it with the learned potential PET-OMat"}, "ground_state": {"method": "r²SCAN+rVV10", "program": "our DFT code", "energy_above_hull_meV_per_atom": 0, "magnetic_order": "none"}, "notes_on_the_results": {"notes": ["Part of Ge 4p lies far down, among the s bands, which pull its lower mark down to −14.1 eV, and can pull its centre too, which comes out at −7.14 eV, so neither is given as a value."]}, "run_times": {"this_property": ["Our DFT code, r²SCAN+rVV10 single point with density of states, 2 runs (8 atoms, 6×6×6 k-mesh, 11×11×11 k-mesh for the density of states): 36 to 64 s each on 16 vCPUs (AMD EPYC).", "Of these, the runs added for the analysis of the shells (methods run: r²SCAN+rVV10) used 17 vCPU-minutes.", "Of these, the runs added for the analysis of the band edges (methods run: r²SCAN+rVV10) used 9.6 vCPU-minutes.", "A calculation may also rest on runs that weren't added for it."]}}